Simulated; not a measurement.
{"formula": "Ba2MgWO6", "space_group": "Fm-3m", "property": "the band gap as a Kohn–Sham gap plus an explicit derivative discontinuity", "method": {"name": "the GLLB-SC potential, starting from the crystal as relaxed in r²SCAN", "program": "GPAW 26.7.0", "run_in": "GLLB-SC", "in_general": "Kuisma and colleagues' potential (2010) models exact exchange, and jumps when an electron is added. It runs self-consistently on the ground state's structure, in any antiferromagnetic order, without spin–orbit coupling. Against measured gaps (Tran and Blaha's list, 2017), at measured cells, ours err by 0.35 eV without bias for 29 common s–p semiconductors. They average 0.8 eV too high for 19 wide-gap insulators, and 0.9 too low for four copper(I) compounds. GPAW gives the levels and the discontinuity, and our own scripts find the band edges. Any check in JDFTx uses pseudopotentials from an atomic solver of our own, since it can't read GPAW's files."}, "structure": {"cell": {"a": 8.113}, "sites": [["Ba", "8c", 0.25, 0.25, 0.25], ["Mg", "4a", 0, 0, 0], ["W", "4b", 0.5, 0.5, 0.5], ["O", "24e", 0.262, 0, 0]], "relaxed_in": "r²SCAN", "starting_structure": "a measured one from the Crystallography Open Database"}, "values": {"band_gap_in_GLLB-SC_in_eV": 5.11, "excess_of_the_least_direct_gap_over_the_band_gap_in_GLLB-SC_in_eV": 0.05}, "notes_on_the_results": {"notes": ["Band gap in GLLB-SC, by GPAW, on the structure that r²SCAN gave: 5.11 eV, indirect, from Γ to X. The least direct gap is 5.16 eV, at X.", "The Kohn–Sham levels lie 3.94 eV apart, and the derivative discontinuity raises the empty ones by 1.17 eV.", "Band gap in r²SCAN itself, by our DFT code in the ground state: 3.33 eV, indirect, from Γ to X."]}, "run_times": {"this_calculation": ["GPAW, GLLB-SC ground state and band-edge search (10 atoms, 4×4×4 k-mesh): 3.5 min on 16 vCPUs (Intel Xeon)."]}}